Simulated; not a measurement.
{"formula": "Ge4SeS3", "space_group": "P-1", "property": "a dopant's or impurity's charge states, levels and formation energy", "of": {"defect": "P on Ge's site", "site": ["Ge", "2i", 0.2426, 0.8629, 0.371]}, "series": ["Guests on Ge's site in Ge4SeS3 (P-1)", "P on Ge's site in different crystals"], "results": {"r²SCAN+rVV10": {"method": {"name": "r²SCAN+rVV10 supercell at one k-point, searched from several starting structures in PBEsol, corrected for its size, and set against HSE06's band edges, with the energies of the states that are stable or nearly so from a larger supercell of 144 atoms at four k-points", "program": "VASP 6.6.1 for the supercells and the alignment of the band edges, and our DFT code for the host's permittivities, gap in HSE06 and competing phases, with our own scripts for the search, the relaxations and the size correction", "known_error": "As it's run here, 16 levels of single donors were 0.12 eV from measured ones on average, or 39% of their mean depth. It gave no value for 4 more, which may be the harder ones. The tests of the method as it's run here weren't blind: the calculation, and our rules for which values count, were refined after results on those cases had been seen, though nothing was fitted to them. With earlier builds and no larger supercell, a blind test missed our pass mark on 20 donors, whose depths were 0.15 eV from measured ones on average (75% of the mean depth). Formation energies were checked only for 8 interstitial 3d metals in Si, and were 0.43 eV (16%) from measured ones on average, and mostly too low.", "formation_energies": "They are VASP's, all shifted by under 0.01 eV, which is our DFT code's difference from it on single points at a charge of +1, each with its own elements. That is because VASP's PAW files here are lighter."}, "values": {"host_band_gap_in_HSE06_eV": 1.62, "stable_charges": [1, -1], "transition_levels": [{"charges": "+1/-1", "above_valence_band_eV": 1.0, "below_conduction_band_eV": 0.62}], "formation_energy_with_fermi_level_at_valence_band_top_eV": {"+1": 0.37, "0": 1.6, "-1": 2.37}, "formation_energy_with_fermi_level_in_mid_gap_eV": 1.17, "growth_for_these_energies": {"favours_the_defect": "most", "chemical_potentials_from_elements_at_0_K_eV": {"P": -0.09, "Ge": 0.0}, "in_equilibrium_with": ["the phases into which the crystal would decompose, in its place", "elemental Ge", "solid GePS (structure by analogy)", "solid GeS₂ from the Materials Project"]}, "capture_of_a_carrier": {"check_of_the_relaxation_energy": {"method": "r²SCAN+rVV10 in VASP, on its own structures, corrected for each cell's size", "in_the_first_supercell_at_one_k_point_eV": 0.63, "in_144_atoms_with_four_k_points_eV": 0.65}, "charge_before": 0, "captures": "electron", "zero_phonon_line_eV": 0.85, "relaxation_energy_eV": 0.63, "mean_phonon_energy_meV": 13, "huang_rhys_factor": 46.5, "classical_barrier_to_nonradiative_capture_eV": 0.02, "emission_peak_if_radiative_eV": null, "emission_width_at_300_K_eV": null}}, "bader_charges": {"method": "Bader's partition of r²SCAN+rVV10's density in our DFT code, on VASP's structures and spins, in units of e. They are usually much smaller than formal charges.", "by_the_cell's_charge": {"+1": {"guest": 0.73, "atom_that_it_replaces": 0.8, "nearest_neighbours": [{"element": "Se", "count": 1, "mean_charge": -0.47, "in_the_perfect_crystal": -0.68}, {"element": "S", "count": 2, "mean_charge": -0.74, "in_the_perfect_crystal": -0.86}]}, "−1": {"guest": 0.21, "atom_that_it_replaces": 0.8, "nearest_neighbours": [{"element": "Ge", "count": 1, "mean_charge": 0.7, "in_the_perfect_crystal": 0.8}, {"element": "Se", "count": 1, "mean_charge": -0.52, "in_the_perfect_crystal": -0.68}, {"element": "S", "count": 1, "mean_charge": -0.77, "in_the_perfect_crystal": -0.86}]}}}, "second_code": {"method": "Our DFT code repeated the stable states in r²SCAN+rVV10 as single points on VASP's structures and spins, with its own PAW files and its own energies of the elements. It then searched each for a lower electronic state, with the spin free and the atoms held. The structures, the band edges, any change in a larger supercell and any hydrogen-like estimate are taken from the first calculation, so those aren't checked.", "levels_above_valence_band": {"(+1/−1)": {"VASP_eV": 1.0, "dft_eV": 1.01, "difference_as_percent_of_the_gap": 0.4}}, "formation_energy_from_the_elements_in_mid_gap": {"VASP_eV": 1.09, "dft_eV": 1.09, "difference_as_percent": 0.4}, "search_by_charge": {"+1": "It found no state more than 0.05 eV lower.", "−1": "It found no state more than 0.05 eV lower."}}}, "HSE06": {"method": {"name": "HSE06 supercell at one k-point, with the atoms relaxed from where r²SCAN+rVV10 left them after a search in PBEsol, and corrected for its size, with r²SCAN+rVV10's changes of energy in a larger supercell of 144 atoms at four k-points", "program": "Our DFT code, after the semilocal runs in VASP 6.6.1, with our own scripts for the search, the relaxations and the size correction", "known_error": "As it's run here, 19 levels of single donors were 0.10 eV from measured ones on average, or 32% of their mean depth. It gave no value for 1 more, which may be the harder ones. The tests of the method as it's run here weren't blind: the calculation, and our rules for which values count, were refined after results on those cases had been seen, though nothing was fitted to them. With an earlier build of VASP, no larger supercell and the atoms held, a blind test missed our pass mark on 20 donors, whose depths were 0.13 eV from measured ones on average (59% of the mean depth)."}, "values": {"host_band_gap_eV": 1.64, "stable_charges": [1, -1], "transition_levels": [{"charges": "+1/-1", "above_valence_band_eV": 1.04, "below_conduction_band_eV": 0.59}]}}, "DD-RSH-CAM": {"method": {"name": "DD-RSH-CAM supercell at one k-point, with the atoms relaxed from where r²SCAN+rVV10 left them after a search in PBEsol, and corrected for its size, with r²SCAN+rVV10's changes of energy in a larger supercell of 144 atoms at four k-points", "program": "Our DFT code, after the semilocal runs in VASP 6.6.1, with our own scripts for the search, the relaxations and the size correction", "known_error": "As it's run here, 20 levels of single donors were 0.15 eV from measured ones on average, or 50% of their mean depth, and mostly too deep. The tests of the method as it's run here weren't blind: the calculation, and our rules for which values count, were refined after results on those cases had been seen, though nothing was fitted to them. With an earlier build of VASP, no larger supercell and the atoms held, a blind test missed our pass mark on 17 donors, whose depths were 0.19 eV from measured ones on average (79% of the mean depth)."}, "values": {"host_band_gap_eV": 1.57, "stable_charges": [1, -1], "transition_levels": [{"charges": "+1/-1", "above_valence_band_eV": 1.04, "below_conduction_band_eV": 0.54}]}}}, "agreement": "The functionals r²SCAN+rVV10, HSE06 and DD-RSH-CAM agree that this defect can turn positive (a donor level) or negative (an acceptor level), and that it is stable at a charge of +1 and −1. A level counts here however deep it is, and needn't dope the crystal. The one level that can be compared is (+1/−1): r²SCAN+rVV10, HSE06 and DD-RSH-CAM put it 62%, 63% and 66% of the way up their gaps, and differ by 4% of the gap. These results aren't independent: the hybrids start from r²SCAN+rVV10's structures and spins, or from each other's, and try no other charge, and r²SCAN+rVV10 takes HSE06's band edges.", "formation_energy_from_the_elements_in_mid_gap": {"about": "The guest comes from its element at 0 K, and any atom that it replaces returns to its own, so no compound limits their chemical potentials. The Fermi level is in the middle of HSE06's gap, and each method has its own lowest charge there. The elements have r²SCAN's structures and magnetic orders in each method, but for weak moments and moves worth under 0.05 eV, and any change that r²SCAN found in a larger supercell is added in each. Unless it's noted otherwise, the r²SCAN and rev-vdW-DF2 values are VASP's, shifted by our DFT code's difference from it on single points in r²SCAN. The HSE06 value comes from the same code and supercells as its levels, with no dispersion forces. The rev-vdW-DF2 value comes from single points in VASP on r²SCAN's structures and spins, at each charge within 0.5 eV of the lowest in r²SCAN. HSE06's and rev-vdW-DF2's formation energies haven't been checked against measurements.", "r²SCAN+rVV10": {"program": "VASP, shifted towards our DFT code", "charge": 1, "energy_eV": 1.09}, "HSE06": {"program": "our DFT code", "charge": 1, "energy_eV": 1.03, "by_charge_with_fermi_level_at_valence_band_top_eV": {"+1": 0.21, "−1": 2.3}}, "rev-vdW-DF2": {"program": "VASP, shifted towards our DFT code", "charge": 1, "energy_eV": 1.14}, "agreement": {"on_the_sign": "they agree", "spread_eV": 0.11, "spread_as_percent_of_the_mean_size": 10}}, "explaining_quantities": {"about": "These are for the first supercell, and the charges that came out stable, except those whose energy is only an estimate. Each functional relaxes from the last one's structure, and stops once it's predicted to gain under 8 meV more (16 in r²SCAN, after its first step), so distances may be a few hundredths of an Å off its own minimum, or still the last one's. One k-point can split bonds that should be equal, by as much as 6% for a soft centre in a narrow gap, and so a splitting of that size doesn't show a real distortion. A guest's move off its site may be false too. Orbitals are Kohn–Sham ones at the supercell's one k-point, which misses the band edges, and count from that functional's own valence-band top with no correction for the cell's charge, so they aren't transition levels. The nearest atoms needn't all be bonded.", "host_band_edges_on_r²SCAN+rVV10's_structure_with_the_mean_potentials_aligned": {"r²SCAN+rVV10": {"valence_band_top_eV": 0.0, "conduction_band_bottom_eV": 1.24}, "HSE06": {"valence_band_top_eV": -0.19, "conduction_band_bottom_eV": 1.43}}, "host_static_permittivity_in_r²SCAN_principal_values": [16.8, 17.2, 20.9], "r²SCAN+rVV10": {"moments_and_shares": "within VASP's atomic spheres", "nearest_atoms_of_the_replaced_atom_Å": {"S": [2.42, 2.44], "Se": [2.54]}, "by_charge": {"+1": {"no_atom_moved_in_this_functional": true, "nearest_atoms_Å": {"S": [2.14, 2.15], "Se": [2.31]}, "guest_off_its_site_Å": 0.36, "largest_move_of_a_host_atom_Å": 0.2, "the_cell's_moment_μB": 0, "highest_filled_orbital": {"eV": -0.26, "percent_on_the_guest": 0}, "lowest_empty_orbital": {"eV": 1.3, "percent_on_the_guest": 3}}, "-1": {"nearest_atoms_Å": {"S": [2.15], "Se": [2.32], "Ge": [2.48]}, "guest_off_its_site_Å": 0.84, "largest_move_of_a_host_atom_Å": 0.6, "the_cell's_moment_μB": 0, "highest_filled_orbital": {"eV": 0.02, "percent_on_the_guest": 17}, "lowest_empty_orbital": {"eV": 1.33, "percent_on_the_guest": 3}}}}, "HSE06": {"moments_and_shares": "Hirshfeld's and Voronoi's, in our DFT code", "nearest_atoms_of_the_replaced_atom_Å": {"S": [2.42, 2.43], "Se": [2.54]}, "by_charge": {"+1": {"nearest_atoms_Å": {"S": [2.14, 2.15], "Se": [2.31]}, "guest_off_its_site_Å": 0.33, "largest_move_of_a_host_atom_Å": 0.2, "the_cell's_moment_μB": 0, "highest_filled_orbital": {"eV": -0.26, "percent_on_the_guest": 0}, "lowest_empty_orbital": {"eV": 1.7, "percent_on_the_guest": 4}}, "-1": {"nearest_atoms_Å": {"S": [2.15], "Se": [2.31], "Ge": [2.46]}, "guest_off_its_site_Å": 0.84, "largest_move_of_a_host_atom_Å": 0.63, "the_cell's_moment_μB": 0, "highest_filled_orbital": {"eV": -0.03, "percent_on_the_guest": 17}, "lowest_empty_orbital": {"eV": 1.72, "percent_on_the_guest": 3}}}}, "DD-RSH-CAM": {"moments_and_shares": "Hirshfeld's and Voronoi's, in our DFT code", "nearest_atoms_of_the_replaced_atom_Å": {"S": [2.42, 2.44], "Se": [2.54]}, "by_charge": {"+1": {"nearest_atoms_Å": {"S": [2.14, 2.15], "Se": [2.31]}, "guest_off_its_site_Å": 0.35, "largest_move_of_a_host_atom_Å": 0.2, "the_cell's_moment_μB": 0, "highest_filled_orbital": {"eV": -0.26, "percent_on_the_guest": 0}, "lowest_empty_orbital": {"eV": 1.66, "percent_on_the_guest": 4}}, "-1": {"nearest_atoms_Å": {"S": [2.15], "Se": [2.31], "Ge": [2.48]}, "guest_off_its_site_Å": 0.84, "largest_move_of_a_host_atom_Å": 0.62, "the_cell's_moment_μB": 0, "highest_filled_orbital": {"eV": -0.03, "percent_on_the_guest": 17}, "lowest_empty_orbital": {"eV": 1.68, "percent_on_the_guest": 3}}}}}, "structure": {"host": {"relaxed_in": "r²SCAN+rVV10", "relaxed_by": "our DFT code", "cell": {"a": 5.773, "b": 5.773, "c": 11.269, "alpha": 101.96, "beta": 101.63, "gamma": 101.46}, "sites": [["Ge", "2i", 0.1141, 0.2519, 0.1172], ["Ge", "2i", 0.2436, 0.6238, 0.6297], ["Ge", "2i", 0.2426, 0.8629, 0.371], ["Ge", "2i", 0.3783, 0.2491, 0.8775], ["Se", "2i", 0.299, 0.2985, 0.3499], ["S", "2i", 0.1939, 0.2135, 0.657], ["S", "2i", 0.2077, 0.6946, 0.1495], ["S", "2i", 0.2966, 0.8087, 0.8512]], "starting_structure": "an ordered model of a disordered alloy, made by putting other elements into a structure from the Materials Project or the Crystallography Open Database and relaxing it with the learned potential PET-OMat"}, "defect_in_r²SCAN+rVV10": {"supercell_vectors_Å": [[2.353, -11.303, 0.0], [-11.546, -0.059, -0.001], [-3.515, 2.827, -10.665]], "the_16_nearest_atoms_from_the_guest_by_charge_Å": {"+1": [["S", -2.1, -0.42, -0.08], ["S", 0.56, -0.4, -2.04], ["Se", -0.03, 2.31, 0.03], ["Se", 1.18, -3.21, 0.12], ["S", 3.52, -0.42, 0.05], ["Ge", -2.02, -2.9, 0.32], ["S", -1.21, 1.06, 3.39], ["Ge", 2.56, 2.78, 0.32], ["Ge", -0.2, -2.19, 3.09], ["Ge", -2.86, 0.04, -2.5], ["Ge", 0.66, -2.9, -2.37], ["Ge", 3.04, -0.01, -2.3], ["Ge", -0.6, 2.85, -2.51], ["Ge", 2.19, 0.75, 3.08], ["S", -1.7, -3.29, -2.05], ["S", 2.89, 2.39, -2.06]], "-1": [["S", -0.03, -0.65, -2.05], ["Se", -1.0, 2.1, -0.02], ["Ge", 1.57, 1.92, 0.15], ["S", 2.94, -0.93, -0.19], ["Ge", 1.32, 0.42, 2.95], ["S", -3.27, -0.67, -0.13], ["Ge", 2.4, -0.48, -2.51], ["Se", 0.37, -3.53, -0.03], ["S", 2.11, 1.92, -2.21], ["Ge", -1.41, 2.5, -2.56], ["S", -2.07, 0.76, 3.23], ["Ge", -1.04, -2.47, 2.87], ["Ge", -0.18, -3.14, -2.46], ["Se", 1.49, -2.1, 3.09], ["Ge", -2.98, -2.98, 0.18], ["Ge", -3.56, -0.36, -2.43]]}}}, "notes": {"on all the methods": ["Charges from +3 to −1 were calculated, in a supercell of 64 atoms whose images lie 11.5 Å apart. There, at one mean-value k-point, away from Γ, VASP relaxed 93 defect structures with PBEsol, and then, with r²SCAN+rVV10, the best at each charge that the defect held. A relaxation stops, often at its first step in the second functional, once it is predicted to gain under 4 meV more in the first or 8 meV in the second (16 after its first step), and that gain is counted. One that runs out of steps may have up to 50 meV left. The size correction (after Kumagai and Oba) uses a static permittivity of 17 to 21 by axis. Of the structures in PBEsol, 28 began from random distortions on the reported site, at charges of +1, 0 and −1, and ten of these came to no usable end. Where PBEsol left other forms near the best there, the lowest few were relaxed in r²SCAN+rVV10 too. Last, four in PBEsol began from the best structure of a nearby charge. That stage found no clearly lower state that is counted. Each of three sites of Ge had its own search through the charges. The numbers here are for the site Ge3, on which the defect costs least in r²SCAN+rVV10, to within 0.05 eV, at a charge of −1. Of the four sites that Ge has, only three were calculated.", "The levels on the other sites are only for information, and are from r²SCAN+rVV10's energies in the first supercell, counted from HSE06's valence-band top. On Ge1 it costs 0.06 eV more in mid-gap, and has (+1/−1) at 0.95 eV. On Ge4 it costs 0.09 eV more in mid-gap, and has (+1/−1) at 0.93 eV.", "Only the nearest neighbours are listed, so longer bonds may be left out.", "An element's sites are numbered in the order in which the structure lists them.", "Every value leaves out spin–orbit coupling, which in r²SCAN+rVV10 hardly changes the host's gap.", "The host was relaxed with its symmetry kept. On a coarser k-mesh that both codes took, VASP's gap with the supercell's PAW files differs from our DFT code's in HSE06 by +0.005 eV (+0.3%), and in DD-RSH-CAM by +0.045 eV (+2.9%). The conduction-band bottom is set by our DFT code's gap, so depths below it from VASP's cells would change by as much against VASP's own.", "DD-RSH-CAM's share of exact exchange comes from the electronic permittivity in r²SCAN, and wasn't made self-consistent. Fitted to the screening in the random-phase approximation on r²SCAN's bands, its inverse range is 1.26 Å⁻¹.", "The search can still miss a lower structure. In 91 settled defects of a random sample, twelve further random starting structures at each charge that they held lowered the least energy at some Fermi level by over 0.1 eV in 11, in r²SCAN's first supercell. The median of those falls was 0.4 eV (17% of the gap), and the largest 1.9 eV. Counting unstable charges too, 27 of 424 states fell by over 0.1 eV. This record's values include no such further random structures.", "To scale any error here, 0.1 eV is 6.2% of this crystal's gap in HSE06. The tests and other runs of ours that the methods' notes cite mostly used earlier builds of the programs."], "on r²SCAN+rVV10": ["Aligned by the mean electrostatic potential, HSE06's valence-band top lies 0.19 eV below r²SCAN+rVV10's, and its conduction-band bottom 0.19 eV above r²SCAN+rVV10's, whose gap is 1.24 eV with the supercell's settings. Unless it is said below, a deep level stays put while those edges move, so its depth changes by that edge's shift.", "With r²SCAN+rVV10, VASP also relaxed the states that are stable or nearly so in a larger supercell, of 144 atoms whose images lie 15.3 Å apart, and corrected them likewise. That changed their energies by −0.02 eV at +1, +0.02 eV at 0 and −0.02 eV at −1. In that cell they and the perfect crystal were last relaxed with four k-points in place of one, which by itself changed their energies by up to 0.02 eV. The results include those changes, while the structures and the relaxation that follows a capture are the first cell's. Any other charge takes the change of the nearest one that was repeated. Counting from the valence-band top, the first cell alone gave (+1/−1) at 1.00 eV.", "The level (+1/−1) takes more than one electron at once (negative U), and there the charge 0 lies 0.23 eV higher.", "At a charge of +1, it has 2 S at 2.15 Å and 1 Se at 2.31 Å, where Ge had 2 S at 2.42 Å and 1 Se at 2.54 Å, and lies 0.4 Å off the site. At a charge of −1, it has 1 S at 2.15 Å, 1 Se at 2.32 Å and 1 Ge at 2.48 Å, where Ge had 2 S at 2.42 Å and 1 Se at 2.54 Å (of which 1 S is now 3.34 Å away), and lies 0.8 Å off the site.", "These energies put the crystal 27 meV per atom above its competing phases of other formulas, which is within the functional's error, so it is taken as level with them, which narrows the chemical potentials' range or fixes them.", "At a charge of 0 the defect can capture an electron from the conduction-band bottom, which frees 0.85 eV. The atoms then move, by 7.3 amu^½ Å in mass-weighted distance, and give 0.63 eV to phonons, so the emission peaks at 0.22 eV. Of that relaxation, 0.06 eV is the correction for the cell's size, mostly for the ions' polarisation beyond it. The motion and its forces are only those within the cell. By the forces that set off that motion, the phonons' mean energy is 13 meV, and so the Huang–Rhys factor is 47. That makes the band 0.22 eV wide at half its height in the cold, and 0.43 eV at 300 K. The two states' parabolas cross 0.02 eV up, which is the classical barrier to capture without light. Any error in HSE06's gap passes into these energies. This capture is at the level (0/−1), 0.77 eV above the valence-band top and 0.85 eV below the conduction-band bottom. That isn't among the levels above, since the state at a charge of 0 misses being stable by 0.23 eV where it comes nearest. In that state, with one unpaired electron and 52% of the atoms' spin on one P, it has 1 S at 2.12 Å and 1 Se at 2.30 Å, where Ge had 2 S at 2.42 Å and 1 Se at 2.54 Å (of which 1 S is now 2.85 Å away), and lies 0.3 Å off the site. Stiff modes rule the phonons' mean energy, so the Huang–Rhys factor is a lower bound. By these energies so much of what the capture frees goes to phonons that it would hardly give light, so its peak and width are only for information. In our tests of an earlier version of this method in GaN, emission peaks were 0.15 to 0.9 eV too low, or 4 to 26% of its gap.", "The chemical potentials rest on energies at 0 K in r²SCAN+rVV10, by our DFT code, of the elements, the host and any competing phases, each relaxed within its symmetry and searched for lower magnetic states in small cells. Those phases were picked from lists of known and predicted crystals by earlier calculations and learned potentials' estimates, so one may have been missed. Unmeasured cells that seem to be only the host with a little of the guest weren't counted.", "The potentials depend on a compound of which our lists have no measured structure. If it isn't really so stable, the defect would usually cost less."], "on HSE06": ["Our DFT code then relaxed the perfect cell and three of the defect's structures in HSE06, on the same lattice but without dispersion forces. The perfect cell's atoms moved by up to 0.02 Å, which gained 0.02 eV, and the defect's structures were given the same moves beforehand. The valence-band top and the gap of 1.64 eV are HSE06's by our DFT code for the crystal's own cell, whose atoms were relaxed likewise, but on a k-mesh and with its symmetry kept. That widened the gap by 0.02 eV.", "At each structure's end our DFT code searched for a lower electronic state, with the net spin free. The atoms were held in that search, so it can miss a state that is lower only once they have moved. For the states that count it found none more than 0.03 eV lower.", "With r²SCAN+rVV10, VASP also relaxed the states that are stable or nearly so in a larger supercell, of 144 atoms whose images lie 15.3 Å apart, and corrected them likewise. That changed their energies by −0.02 eV at +1, +0.02 eV at 0 and −0.02 eV at −1. In that cell they and the perfect crystal were last relaxed with four k-points in place of one, which by itself changed their energies by up to 0.02 eV. HSE06 wasn't run in that cell, and its energies at those charges are given the same changes. Any other charge takes the change of the nearest one that was repeated.", "As the Fermi level rises through the gap, the defect's charge goes from +1 to −1. (+1/−1) lies 1.04 eV above the valence-band top and 0.59 eV below the conduction-band bottom. It takes more than one electron at once (negative U), and there the charge 0 lies 0.32 eV higher.", "Counting from the valence-band top, the study from r²SCAN+rVV10's energies, in HSE06's gap of 1.62 eV on r²SCAN's structure, has (+1/−1) at 1.00 eV.", "At a charge of +1, it has 2 S at 2.15 Å and 1 Se at 2.31 Å, where Ge had 2 S at 2.42 Å and 1 Se at 2.54 Å, and lies 0.3 Å off the site. At a charge of −1, it has 1 S at 2.15 Å, 1 Se at 2.31 Å and 1 Ge at 2.46 Å, where Ge had 2 S at 2.42 Å and 1 Se at 2.54 Å (of which 1 S is now 3.33 Å away), and lies 0.8 Å off the site.", "The defect's own relaxation in HSE06 gained 0.01 eV at +1, 0.02 eV at 0 and 0.02 eV at −1.", "The following capture's numbers are only for information, and aren't settled, since one of its two states isn't counted as stable. At a charge of 0 the defect can capture an electron from the conduction-band bottom, which frees 0.92 eV. The atoms then move, by 7.4 amu^½ Å in mass-weighted distance, and give 0.70 eV to phonons, so the emission peaks at 0.21 eV. Of that relaxation, 0.09 eV is the correction for the cell's size, mostly for the ions' polarisation beyond it. The motion and its forces are only those within the cell. By the forces that set off that motion, the phonons' mean energy is 14 meV, and so the Huang–Rhys factor is 50. That makes the band 0.23 eV wide at half its height in the cold, and 0.45 eV at 300 K. The two states' parabolas cross 0.02 eV up, which is the classical barrier to capture without light. Any error in HSE06's gap passes into these energies. This capture is at the level (0/−1), 0.72 eV above the valence-band top and 0.92 eV below the conduction-band bottom. That isn't among the levels above, since the state at a charge of 0 misses being stable by 0.32 eV where it comes nearest. In that state, with one unpaired electron and 49% of the atoms' spin on one P, it has 1 S at 2.12 Å and 1 Se at 2.28 Å, where Ge had 2 S at 2.42 Å and 1 Se at 2.54 Å (of which 1 S is now 2.91 Å away), and lies 0.4 Å off the site."], "on DD-RSH-CAM": ["Our DFT code then relaxed the perfect cell and three of the defect's structures in DD-RSH-CAM, on the same lattice but without dispersion forces. The perfect cell's atoms moved by up to 0.01 Å, which gained 0.01 eV, and the defect's structures were given the same moves beforehand. The valence-band top and the gap of 1.57 eV are DD-RSH-CAM's by our DFT code for the crystal's own cell, whose atoms were relaxed likewise, but on a k-mesh and with its symmetry kept. That widened the gap by 0.01 eV. DD-RSH-CAM's share of exact exchange falls from 100% at short range to 9% at long range, which is the inverse of the crystal's electronic permittivity, and is half way between at 0.4 Å.", "At each structure's end our DFT code searched for a lower electronic state, with the net spin free. The atoms were held in that search, so it can miss a state that is lower only once they have moved. For the states that count it found none more than 0.03 eV lower.", "With r²SCAN+rVV10, VASP also relaxed the states that are stable or nearly so in a larger supercell, of 144 atoms whose images lie 15.3 Å apart, and corrected them likewise. That changed their energies by −0.02 eV at +1, +0.02 eV at 0 and −0.02 eV at −1. In that cell they and the perfect crystal were last relaxed with four k-points in place of one, which by itself changed their energies by up to 0.02 eV. DD-RSH-CAM wasn't run in that cell, and its energies at those charges are given the same changes. Any other charge takes the change of the nearest one that was repeated.", "As the Fermi level rises through the gap, the defect's charge goes from +1 to −1. (+1/−1) lies 1.04 eV above the valence-band top and 0.54 eV below the conduction-band bottom. It takes more than one electron at once (negative U), and there the charge 0 lies 0.32 eV higher.", "Counting from the valence-band top, the study from r²SCAN+rVV10's energies, in HSE06's gap of 1.6 eV, has (+1/−1) at 1.00 eV. That puts (+1/−1) 0.62 eV below HSE06's conduction-band bottom.", "At a charge of +1, it has 2 S at 2.15 Å and 1 Se at 2.31 Å, where Ge had 2 S at 2.42 Å and 1 Se at 2.54 Å, and lies 0.3 Å off the site. At a charge of −1, it has 1 S at 2.15 Å, 1 Se at 2.31 Å and 1 Ge at 2.48 Å, where Ge had 2 S at 2.42 Å and 1 Se at 2.54 Å (of which 1 S is now 3.33 Å away), and lies 0.8 Å off the site.", "The defect's own relaxation in DD-RSH-CAM gained 0.01 eV at +1, 0.02 eV at 0 and 0.02 eV at −1.", "The following capture's numbers are only for information, and aren't settled, since one of its two states isn't counted as stable. At a charge of 0 the defect can capture an electron from the conduction-band bottom, which frees 0.86 eV. The atoms then move, by 7.4 amu^½ Å in mass-weighted distance, and give 0.64 eV to phonons, so the emission peaks at 0.22 eV. Of that relaxation, 0.08 eV is the correction for the cell's size, mostly for the ions' polarisation beyond it. The motion and its forces are only those within the cell. By the forces that set off that motion, the phonons' mean energy is 13 meV, and so the Huang–Rhys factor is 47. That makes the band 0.22 eV wide at half its height in the cold, and 0.43 eV at 300 K. The two states' parabolas cross 0.02 eV up, which is the classical barrier to capture without light. Any error in DD-RSH-CAM's gap passes into these energies. This capture is at the level (0/−1), 0.72 eV above the valence-band top and 0.86 eV below the conduction-band bottom. That isn't among the levels above, since the state at a charge of 0 misses being stable by 0.32 eV where it comes nearest. In that state, with one unpaired electron and 47% of the atoms' spin on one P, it has 1 S at 2.12 Å and 1 Se at 2.29 Å, where Ge had 2 S at 2.42 Å and 1 Se at 2.54 Å (of which 1 S is now 2.90 Å away), and lies 0.4 Å off the site."]}, "run_times": ["HSE06 single point, with a search for lower states, in our DFT code, 2 runs (64 atoms): 176 to 247 s each on 8 vCPUs (AMD EPYC, Intel Xeon).", "HSE06 relaxation, with a search for lower states, in our DFT code, 4 runs (64 atoms): 109 to 370 s each on 8 vCPUs (AMD EPYC).", "HSE06 band edges of the host in our DFT code, 2 runs (16 atoms): 18 to 26 s each on 16 vCPUs (AMD EPYC).", "HSE06 relaxation of the host's own cell in our DFT code (16 atoms): 64 s on 8 vCPUs (Intel Xeon).", "DD-RSH-CAM single point, with a search for lower states, in our DFT code, 2 runs (64 atoms): 164 to 337 s each on 8 vCPUs (AMD EPYC).", "DD-RSH-CAM relaxation, with a search for lower states, in our DFT code, 4 runs (64 atoms): 144 to 1,408 s each on 8 vCPUs (AMD EPYC, Intel Xeon).", "DD-RSH-CAM band edges of the host in our DFT code, 2 runs (16 atoms): 22 to 32 s each on 16 vCPUs (AMD EPYC).", "DD-RSH-CAM relaxation of the host's own cell in our DFT code (16 atoms): 215 s on 8 vCPUs (Intel Xeon).", "HSE06 single point of a reference in our DFT code, 2 runs (2 to 4 atoms): 9 to 16 s each on 8 vCPUs (AMD EPYC).", "r²SCAN+rVV10 single point, with a search for lower states, in our DFT code, 3 runs (64 atoms): 45 to 96 s each on 8 vCPUs (AMD EPYC, Intel Xeon).", "r²SCAN+rVV10 single point of a reference in our DFT code, 2 runs (2 to 4 atoms): 3 to 10 s each on 8 vCPUs (AMD EPYC, Intel Xeon)."]}